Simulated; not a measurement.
{"reaction": "SnH3Br → SnH2 + HBr", "what": "Reductive elimination of H–Br from bromotrihydridotin, in the gas", "about": "Each species is calculated as one uncharged molecule in vacuum, in its lowest form found, whatever its form in a real solid, liquid or vapour. Molecules are chosen to fill series, and some have never been made.", "series": ["Reductive elimination of H–Br from MH3Br, in the gas", "Reductive elimination of H–X from SnH3X, in the gas"], "method": {"program": "The DFT code, in Gaussian basis sets, with all electrons and scalar relativity (X2C).", "structures": "Shapes, conformers and spins were searched with the learned potential OrbMol-v2. The lowest few of each spin were then relaxed in PBE0-D3(BJ), which also gave the harmonic vibrations. That used x2c-TZVPPall on C and H, and the energies' basis on other atoms.", "energies": "Single points on those structures, each with a search for lower electronic states, in x2c-TZVPPall (quadruple zeta from K on) with added diffuse functions, and with no counterpoise correction. Open shells are unrestricted, and so is a singlet where that lowers it. Each species has the spin that is lowest in ωB97M-V, which is the main method. ωB97M(2) is a double hybrid.", "CCSD(T)": "On restricted Hartree–Fock orbitals, in x2c-TZVPPall, plus MP2's change on going to x2c-QZVPPall with added diffuse functions. Hf to Hg instead have cc-pwCVTZ-PP and cc-pwCVQZ-PP, with core potentials. The valence is correlated, with any shells just under it, and the rest is frozen. It isn't extrapolated to a complete basis.", "thermal_terms": "An ideal gas at 1 bar, of rigid rotors with PBE0-D3(BJ)'s unscaled harmonic vibrations. The entropy of modes under about 100 cm⁻¹ is damped by Grimme's formula. Only one conformer counts, so entropies and free energies of floppy molecules are rough. All the methods share these terms, and the spin–orbit shift.", "charges_and_bond_orders": "Intrinsic charges and spin populations come from the DFT code's own form of intrinsic atomic orbitals, and bond orders are Wiberg–Mayer indices in similar orbitals.", "spin_orbit_coupling": "Its shift is that of self-consistent two-component PBE0, in a triple-zeta basis with spin–orbit core potentials on heavy atoms. A light degenerate radical has its first-order lowering instead, and a free F, Cl or Br atom has its hydride's shift plus that lowering (an atom's from the DFT code's built-in PBE atom)."}, "check_against_measurements": "This reaction counts as unchecked, as the check had too few cases like it. On 16 measured enthalpies of reductive elimination (of H2, CH4, SiH4 or a halogen, mostly from groups 13 and 14), ωB97M-V is off by a mean of 11 kJ/mol (3.7%), and passes the marks that were set beforehand.", "check_of_the_search": "Of 139 random reactions that were searched again, with 2.5 times the effort and other random starts, 0 of 263 species and 2 of 32 saddles came out over 4 kJ/mol lower. The largest fall in a barrier was 41 kJ/mol (13%). The reaction enthalpies moved by a mean of 0.1 kJ/mol (0.04%). That leaves out 1 whose repeat hadn't ended.", "products_less_reactants": {"enthalpy_at_298_K_kJ_per_mol": {"ωB97M-V": 174.7, "PBE0-D3(BJ)": 181.1, "r²SCAN-D4": 185.4, "ωB97M(2)": 179.5, "CCSD(T)": 168.7}, "agreement": "The 5 values agree on its sign. They span 17 kJ/mol, or 10% of ωB97M-V's.", "its_parts_kJ_per_mol": {"ωB97M-V electronic energy": 184.0, "spin–orbit shift": -1.0, "PBE0-D3(BJ) zero-point energy": -13.7, "heating to 298 K": 5.4}, "PBE0-D3(BJ)_entropy_at_298_K_J_per_mol_K": 140, "ωB97M-V_Gibbs_energy_at_1_bar_kJ_per_mol": {"298 K": 133, "500 K": 105, "700 K": 77}, "D3(BJ)_dispersion's_part_of_PBE0's_value_kJ_per_mol": 4.9}, "barrier": {"path": "One step, in the reactant's spin, in which a hydrogen moves from the centre to the ligand, which leaves. No other mechanism was searched, and one may be faster.", "search": "It's the lowest found in 16 tries with the learned potential OrbMol-v2, refined in PBE0-D3(BJ). It was followed downhill to both sides in PBE0-D3(BJ) too.", "check_against_measurements": "This reaction counts as unchecked, as the check had too few cases like it. A check on 9 measured activation energies (of β-hydride elimination from alkyls of B, Al and Ga, and of the decay of SiH4, Si2H6 and GeH4) missed its marks, as only 5 gave a saddle in PBE0. With ωB97M-V added for such saddles, 9 of the same cases give one, and ωB97M-V is off by a mean of 10 kJ/mol (6.3%), and most on Si2H6, whose saddle lies under its products. Its changes between like molecules are 83% off, and too few are clear for a verdict.", "from_the_separate_reactants_to_the_saddle_without_tunnelling": {"enthalpy_at_298_K_kJ_per_mol": {"ωB97M-V": 198.6, "PBE0-D3(BJ)": 177.8, "r²SCAN-D4": 169.1, "ωB97M(2)": 201.9, "CCSD(T)": 188.7}, "agreement": "The 5 values agree on its sign. They span 33 kJ/mol, or 17% of ωB97M-V's.", "its_parts_kJ_per_mol": {"ωB97M-V electronic energy": 208.5, "spin–orbit shift": -0.3, "PBE0-D3(BJ) zero-point energy": -9.9, "heating to 298 K": 0.3}, "PBE0-D3(BJ)_entropy_at_298_K_J_per_mol_K": 14, "ωB97M-V_Gibbs_energy_at_1_bar_kJ_per_mol": {"298 K": 194, "500 K": 192, "700 K": 190}, "D3(BJ)_dispersion's_part_of_PBE0's_value_kJ_per_mol": -0.1}, "saddle_in_PBE0-D3(BJ)": {"imaginary_wavenumber_cm⁻¹": 734, "breaking": [{"bond": "Sn–H", "length_Å": 1.845, "order": 0.59}, {"bond": "Sn–Br", "length_Å": 2.853, "order": 0.69}], "forming": [{"bond": "Br–H", "length_Å": 1.749, "order": 0.38}], "moving_hydrogen's_intrinsic_charge_e": 0.07, "centre's_intrinsic_charge_e": 0.44, "atoms_Å": "Sn 0.000 0.000 0.000; H 0.324 -0.942 -1.413; H -0.370 1.795 -0.209; H 1.267 -0.457 1.083; Br 1.085 2.483 -0.893"}}, "rates": {"method": "Transition-state theory for this one path, with no tunnelling or recrossing. It's capped where the step or its reverse would outrun the collisions of hard spheres 5 Å across. It's the forward rate alone, in the high-pressure limit, so a small molecule at a reactor's pressure can be far slower, and a surface far faster. The rates aren't checked against measurements, and an error of 10 kJ/mol changes one 8-fold at 300 °C. The methods share their entropies, whose error can be tenfold too, and isn't in the spread.", "200 °C": {"log10_of_the_rate_per_s": {"ωB97M-V": -8.2, "PBE0-D3(BJ)": -5.9, "r²SCAN-D4": -5.0, "ωB97M(2)": -8.6, "CCSD(T)": -7.1}, "spread_across_methods_in_powers_of_ten": 3.6, "in_ωB97M-V": {"set_by": "the saddle", "ΔH_kJ_per_mol": 198, "log10_of_the_prefactor_of_exp(−ΔH/RT)_per_s": 13.7}}, "300 °C": {"log10_of_the_rate_per_s": {"ωB97M-V": -4.3, "PBE0-D3(BJ)": -2.4, "r²SCAN-D4": -1.6, "ωB97M(2)": -4.6, "CCSD(T)": -3.4}, "spread_across_methods_in_powers_of_ten": 3.0, "in_ωB97M-V": {"set_by": "the saddle", "ΔH_kJ_per_mol": 198, "log10_of_the_prefactor_of_exp(−ΔH/RT)_per_s": 13.7}}, "400 °C": {"log10_of_the_rate_per_s": {"ωB97M-V": -1.6, "PBE0-D3(BJ)": 0.0, "r²SCAN-D4": 0.7, "ωB97M(2)": -1.8, "CCSD(T)": -0.8}, "spread_across_methods_in_powers_of_ten": 2.5, "in_ωB97M-V": {"set_by": "the saddle", "ΔH_kJ_per_mol": 197, "log10_of_the_prefactor_of_exp(−ΔH/RT)_per_s": 13.7}}}, "species": [{"species": "SnH3Br", "name": "bromotrihydridotin", "formula": "H3BrSn", "spin": "singlet", "starts_relaxed": {"by the learned potential": 16, "by DFT, until clearly higher": 3}, "in_PBE0-D3(BJ)": {"bonds_to_the_centre": [{"ligand": "H", "count": 3, "distances_Å": {"Sn–H": 1.702}, "bond_order": 0.93, "relaxed_force_constant_N_per_m": 226, "ligand's_intrinsic_charge_e": -0.13}, {"ligand": "Br", "count": 1, "distances_Å": {"Sn–Br": 2.482}, "bond_order": 0.89, "relaxed_force_constant_N_per_m": 186, "ligand's_intrinsic_charge_e": -0.35}], "angles_degrees": {"Br–Sn–H": [106], "H–Sn–H": [112]}, "centre's_charge_e": {"intrinsic": 0.74, "Bader": 1.5}, "dipole_moment_D": 2.28, "highest_filled_level_eV": -8.15, "orbital_gap_eV": 6.94, "zero_point_energy_kJ_per_mol": 54.9, "entropy_at_298_K_J_per_mol_K": 288, "strongest_harmonic_infrared_bands_[cm⁻¹,km/mol]": [[468, 30], [687, 222], [702, 123], [1968, 192], [1971, 133]], "atoms_Å": "Sn 0.000 0.000 0.000; H -0.180 -1.154 -1.238; H -1.464 0.782 0.378; H 0.766 -0.644 1.376; Br 1.518 1.751 -0.891"}}, {"species": "SnH2", "name": "tin dihydride", "formula": "H2Sn", "spin": "singlet", "spins_tried": ["singlet", "triplet"], "starts_relaxed": {"by the learned potential": 18, "by DFT, until clearly higher": 6}, "in_PBE0-D3(BJ)": {"bonds_to_the_centre": [{"ligand": "H", "count": 2, "distances_Å": {"Sn–H": 1.774}, "bond_order": 0.97, "relaxed_force_constant_N_per_m": 176, "ligand's_intrinsic_charge_e": -0.16}], "angles_degrees": {"H–Sn–H": [91]}, "centre's_charge_e": {"intrinsic": 0.32, "Bader": 0.84}, "dipole_moment_D": 0.67, "highest_filled_level_eV": -6.62, "orbital_gap_eV": 3.63, "zero_point_energy_kJ_per_mol": 25.4, "entropy_at_298_K_J_per_mol_K": 230, "strongest_harmonic_infrared_bands_[cm⁻¹,km/mol]": [[786, 76], [1730, 846]], "atoms_Å": "Sn 0.000 0.000 0.000; H 1.169 0.105 -1.330; H 1.075 -1.102 0.882"}}, {"species": "HBr", "name": "hydrogen bromide", "formula": "HBr", "smiles": "Br", "spin": "singlet"}], "run_times": ["search over shapes, conformers and spins, with the learned potential OrbMol-v2, 3 runs (2 to 5 atoms): 10 to 19 s each on 4 vCPUs (AMD EPYC).", "PBE0-D3(BJ) relaxations and vibrations, in the DFT code, 3 runs (2 to 5 atoms): 6 to 147 s each on 4 vCPUs (AMD EPYC).", "single points in four functionals, with PBE0's charges and bond orders, in the DFT code, 4 runs (2 to 5 atoms): 10 to 59 s each on 4 vCPUs (AMD EPYC).", "PBE0 single points without and with spin–orbit coupling, in the DFT code, 4 runs (2 to 5 atoms): 3 to 7 s each on 4 vCPUs (AMD EPYC).", "CCSD(T) in a triple-zeta basis, and MP2 in a quadruple-zeta one, in the DFT code, 2 runs (5 atoms): 17 to 19 s each on 8 vCPUs (AMD EPYC).", "CCSD(T) in a triple-zeta basis, and MP2 in a quadruple-zeta one, in the DFT code, 2 runs (2 to 3 atoms): 3 to 6 s each on 4 vCPUs (AMD EPYC).", "search for the saddle point, with the learned potential OrbMol-v2 (5 atoms): 53 s on 4 vCPUs (AMD EPYC).", "PBE0-D3(BJ) saddle search and vibrations, in the DFT code (5 atoms): 157 s on 4 vCPUs (AMD EPYC)."]}